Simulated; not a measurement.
{"material": "amorphous Si₄₁Al₃₀La₂₉ oxynitride with 32% N", "nominal_atomic_percent": {"Al": 12.15, "La": 11.74, "N": 19.04, "O": 40.47, "Si": 16.6}, "how_its_cells_were_made": "The learned potential PET-MAD-S 1.6 cooled 6 melts of about 100 atoms (starting temperature 3700 to 4400 K) at 81 to 96 K/ps, with its pressure corrected to DFT's, to 45% of their starting temperature, and then to 300 K in a few ps. VASP, in r²SCAN+rVV10 without spin, then relaxed each glass's atoms and volume at 0 K. Springs kept the hot anions from pairing. So fast a quench leaves more disorder than a real glass has, and the composition may really crystallise or unmix.", "cell": "Number 6 of 6. One cell's values scatter about the glass's.", "atoms_in_the_cell": {"Al": 12, "La": 13, "N": 19, "O": 41, "Si": 16}, "structure": {"method": "A learned potential's quench, last relaxed in r²SCAN+rVV10 by our DFT code.", "cubic_cell_side_angstrom": 11.091, "positions_angstrom": {"Al": [[6.97, 9.32, 0.96], [4.9, 11.08, 0.36], [4.24, 7.02, 7.7], [10.34, 7.17, 10.45], [6.56, 8.92, 7.08], [1.26, 6.9, 8.34], [9.9, 1.47, 2.34], [5.85, 8.33, 10.0], [3.96, 2.07, 5.86], [9.71, 1.29, 8.92], [6.41, 2.37, 5.18], [2.17, 11.08, 4.81]], "La": [[1.77, 2.84, 3.49], [3.4, 7.84, 1.7], [7.29, 2.33, 0.08], [5.59, 10.6, 4.01], [9.93, 4.35, 8.79], [7.45, 5.74, 0.34], [6.11, 4.39, 8.11], [3.3, 2.36, 10.07], [9.59, 0.66, 5.74], [3.29, 10.12, 7.91], [10.61, 5.86, 2.62], [5.01, 5.68, 4.25], [8.32, 8.14, 4.37]], "N": [[10.71, 8.41, 2.93], [9.98, 10.99, 1.38], [5.11, 9.26, 0.4], [2.41, 3.08, 6.31], [10.74, 2.15, 7.63], [3.62, 3.19, 1.58], [4.12, 5.43, 6.8], [1.17, 5.56, 6.95], [10.16, 10.7, 9.4], [7.72, 10.64, 10.87], [10.0, 4.98, 4.91], [0.77, 6.18, 9.93], [10.06, 8.76, 0.24], [5.5, 0.91, 9.95], [6.18, 3.61, 2.06], [7.47, 3.7, 4.6], [10.9, 8.15, 8.56], [4.79, 2.37, 4.18], [9.7, 2.38, 10.4]], "O": [[3.7, 0.24, 5.8], [10.16, 9.45, 5.29], [7.36, 6.2, 5.31], [7.23, 0.87, 4.93], [0.46, 7.16, 4.94], [2.34, 1.35, 8.24], [5.46, 2.53, 6.72], [7.19, 9.31, 2.67], [8.49, 2.5, 2.24], [7.92, 0.94, 8.54], [8.21, 4.35, 7.05], [1.04, 1.17, 10.97], [10.47, 1.41, 3.94], [2.52, 0.82, 3.35], [8.97, 6.66, 9.29], [1.11, 10.14, 7.44], [1.08, 0.97, 5.76], [5.32, 3.89, 10.57], [2.7, 5.01, 4.56], [8.19, 8.47, 7.48], [5.45, 6.91, 9.05], [2.77, 7.75, 8.29], [4.5, 7.79, 3.5], [6.89, 9.45, 5.47], [9.77, 5.92, 0.53], [8.24, 5.23, 2.56], [3.16, 4.94, 10.65], [1.34, 9.81, 1.37], [7.77, 4.18, 9.74], [1.03, 3.65, 10.61], [7.23, 7.91, 11.02], [6.24, 9.7, 8.71], [1.56, 5.66, 1.46], [9.79, 6.57, 6.84], [1.59, 9.85, 9.9], [1.73, 9.44, 4.54], [5.38, 0.96, 1.82], [11.09, 2.72, 1.71], [3.2, 0.24, 0.2], [4.9, 8.42, 6.87], [4.79, 5.92, 1.39]], "Si": [[4.93, 2.49, 2.47], [4.36, 4.5, 0.71], [6.86, 0.03, 9.42], [1.7, 10.8, 0.13], [9.39, 7.6, 8.02], [10.98, 5.96, 5.89], [2.61, 4.81, 6.22], [7.63, 3.74, 2.92], [9.43, 10.32, 10.92], [0.05, 2.46, 0.11], [0.31, 9.76, 8.78], [10.77, 9.46, 1.63], [0.29, 8.73, 4.47], [8.36, 4.86, 5.49], [1.58, 5.2, 10.99], [1.27, 1.93, 7.08]]}}, "density": {"method": "The volume that VASP's r²SCAN+rVV10 gave after the learned potential's quench.", "known_error": "It was 4% from the measured density (root mean square) in 45 oxide glasses and dense films.", "g_per_cm3": 4.26}, "thermal_conductivity": {"method": "Calculated by the harmonic theory of Allen and Feldman, in r²SCAN+rVV10 without spin, by our plane-wave PAW DFT code. That relaxed the cell's atoms again at its volume, to 0.003 eV/Å, and found its force constants by perturbation theory, at 500 eV and Γ. They were interpolated to 4×4×4 wavevectors, with the long-ranged forces of the Born charges. A mode's diffusivity sums its couplings to the others by the heat flux, and we gave that sum's delta function a Gaussian's standard deviation of 1.3 meV, which is four spacings of the lower half of the modes. The modes have Bose–Einstein statistics, and the structure is frozen at every temperature. Anharmonicity, the long free paths of sound waves, any electrons' heat and a film's interfaces are left out.", "known_error": "It usually reads low, and it failed its check on films. For about 55 bulk oxide glasses at room temperature, it gave a median 0.8 of the measured value, and 0.65 to 1.1 for eight in ten. About a quarter of those were measured as diffusivities, which we multiplied by our own heat capacities. For 19 oxide and nitride films the median was 0.8 too, but that range was 0.5 to 1.6, and it predicted the changes between one laboratory's films no better than assuming none. In–Zn and In–Ga–Zn oxides read 0.45 to 0.75, and no oxide of Hf or Zr could be checked. Other temperatures are nearly unchecked, and the cold values can be much lower still, as Si₃N₄'s was at 100 K.", "cautions": ["Some of these results are doubtful; see the notes after them."], "at_300_k_w_per_m_k": 0.822, "along_x_y_and_z_at_300_k_w_per_m_k": [0.885, 0.83, 0.751], "by_temperature_w_per_m_k": {"100 K": 0.382, "150 K": 0.547, "200 K": 0.668, "250 K": 0.757, "300 K": 0.822, "400 K": 0.907, "500 K": 0.957, "600 K": 0.988}, "notes_on_the_results": {"cautions": ["In this cell, some interpolated modes away from Γ are imaginary, and are left out."]}}, "dielectric_response": {"method": "Perturbation theory in r²SCAN+rVV10 by our DFT code, on a shifted 2×2×2 mesh, with the ions' part from the harmonic modes at Γ. One soft mode can dominate that part in a cell.", "known_error": "These weren't themselves checked against measurements. In 356 oxide cells both constants were a median 2% above those of a method in VASP, whose static constant erred by about 25% against measured oxides. That one was 1.6 to 1.8 times too high for five of nine films with much La or Zr, and only 0.4 to 0.6 of the four highest measured constants, those of Nb₂O₅, SrTa₂O₆, LaLuO₃ and a bismuth borate.", "electronic_dielectric_constant": 3.67, "static_dielectric_constant": 15.5, "mean_born_charges_e": {"Al": 2.63, "La": 3.98, "N": -2.43, "O": -2.14, "Si": 3.16}}, "run_times": ["r²SCAN+rVV10 relaxation, perturbation theory with a field and Allen–Feldman sums in our DFT code (101 atoms): 537 s on 16 vCPUs (AMD EPYC)."]}